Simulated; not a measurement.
{"formula": "Ni7Ge", "space_group": "Fm-3m", "property": "phonon-limited electrical resistivity", "method": {"name": "Harmonic phonons and their coupling to each spin's electrons by linear response in PBEsol, without spin–orbit coupling, and then the Boltzmann equation with the spins held in the ground state's order, whose result our own script scales to the converged plasma energies", "program": "dft", "known_error": "It leaves out magnons and disorder of the spins, and in our tests it gave 0.24 to 0.79 times the measured resistivities of seven magnets that are ordered at 300 K, and Fe's current a polarisation of 21%, against 77% measured in a film (arXiv:2412.20531)."}, "notes": ["The mesh of phonons stands for a supercell 12 Å wide.", "The current is shared between the spins by Ziman's formula, as if only phonons scattered, and no collision flipped a spin.", "Magnons and disorder of the spins are left out. They add to the resistivity and mix the two spins' currents, the more so the nearer the ordering temperature is, which isn't calculated here.", "A magnet's phonons are interpolated plainly, with no correction from the mesh for the Fermi surface, which can put λ a fifth or more off.", "These numbers are for spins that are held in order, which can itself make directions differ. If the real crystal orders only below 300 K, or not at all, then at 300 K its current isn't polarised, and any disordered moments may scatter more than the phonons do.", "It's in PBEsol since we don't run r²SCAN's linear response on magnets.", "The remaining notes are on the crystal's structure and ground state.", "r²SCAN can give a metal moments that are too large, or that the real one lacks, and can choose the wrong order."], "caution": "Some of these results are doubtful; see the notes after them.", "values": {"resistivity_300K_microohm_cm": 9.3, "current_weighted_mean_free_path_300K_nm": 23, "currents_spin_polarisation_towards_the_majority_percent": 63, "carriers_by_spin": {"majority": {"plasma_energy_eV": 2.6, "states_at_fermi_level_per_eV_per_atom": 0.19, "electron_phonon_coupling_lambda": 0.07, "transport_electron_phonon_coupling": 0.072}, "minority": {"plasma_energy_eV": 2.8, "states_at_fermi_level_per_eV_per_atom": 1.31, "electron_phonon_coupling_lambda": 0.34, "transport_electron_phonon_coupling": 0.37}}}, "structure": {"cell": {"a": 7.02}, "sites": [["Ni", "4a", 0, 0, 0], ["Ni", "24d", 0, 0.25, 0.25], ["Ge", "4b", 0.5, 0.5, 0.5]], "relaxed_in": "r²SCAN", "starting_structure": "a calculated one from the Alexandria database"}, "ground_state": {"method": "r²SCAN", "program": "dft", "energy_above_hull_meV_per_atom": 21, "magnetic_order": "ferromagnetic"}, "notes_on_the_results": {"notes": ["The values aren't for the structure given, but for the one to which it relaxes again in PBEsol, where its volume is 1.3% smaller. The moments within its atoms' spheres are 36% below the ground state's, and its net moment is 2.52 μB per formula unit, against the ground state's 3.79.", "Any mean free path isn't scaled to the converged plasma energies, and its convergence wasn't checked. With an eighth of the points on the mesh for the Fermi surface, the resistivity differs by 2%. For any spin that carries much of the current, the full mesh's density of states is within 3% of the converged one. The phonons' own mesh wasn't refined. At q = (0.5, 0.5, 0.5) in the reciprocal axes of the cell that is given, where a distortion would double the primitive cell, the phonons are merely interpolated, so an instability there could be missed."]}, "run_times": {"this_property": ["PBEsol single point, 2 runs (8 atoms, spin-polarised): 4 s (5×5×5 k-mesh) and 11 s (1,024 k-points) on 4 vCPUs.", "PBEsol relaxation (8 atoms, 432 k-points, spin-polarised, 7 steps): 9 s on 16 vCPUs (AMD EPYC).", "PBEsol DFPT electron–phonon coupling with its ground state and Boltzmann resistivity (8 atoms, 432 k-points, 16-point q-mesh, 8,192-point fine k- and q-mesh, spin-polarised): 21 min on 60 vCPUs (AMD EPYC).", "Together these used 21 vCPU-hours."]}}